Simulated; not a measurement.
{"formula": "La2MgGeO6", "space_group": "R-3", "property": "point defect", "of": {"defect": "Al on Ge's site"}, "method": {"name": "HSE06 supercell at one k-point, with the atoms held where r²SCAN left them after a search in PBEsol, and corrected for its size", "program": "VASP 6.6.1, with our DFT code for the band gap and the permittivities, and pydefect 0.10.1 for the correction", "known_error": "Only two deep acceptors' levels were checked, which were 0.06 and 0.13 eV deeper than measured; it binds localised holes less deeply than our study in r²SCAN, by up to 2 eV in the widest gaps."}, "notes": ["Charges from +3 to −1 were calculated, in a supercell of 70 atoms whose images lie 9.5 Å apart. There, at one mean-value k-point, away from Γ, VASP relaxed twelve defect structures with PBEsol, and then, with r²SCAN, the best at each charge that the defect held. A relaxation stops, often at its first step in the second functional, once it is predicted to gain under 4 meV more in the first or 8 meV in the second, and that gain is counted. One that runs out of steps may have up to 50 meV left. The size correction (after Kumagai and Oba) uses a static permittivity of 22 to 33 by axis.", "This Al has no valence electron left to give once the defect's charge is −1, so at +1 the further holes are on the host's atoms, some of which may have formed a new bond. Only the nearest neighbours are listed, so longer bonds may be left out.", "The remaining notes are on the crystal's structure and ground state.", "The gap in r²SCAN is typically 20 to 30% too narrow, by our tests."], "caution": "Some of these results are doubtful; see the notes after them.", "structure": {"cell": {"a": 5.521, "c": 13.334}, "sites": [["La", "6c", 0, 0, 0.2506], ["Mg", "3a", 0, 0, 0], ["Ge", "3b", 0, 0, 0.5], ["O", "18f", 0.0148, 0.4494, 0.2477]], "relaxed_in": "r²SCAN", "starting_structure": "a measured one from the Crystallography Open Database"}, "values": {"host_band_gap_eV": 6.0, "stable_charges": null, "transition_levels": [{"charges": "+1/-1", "above_valence_band_eV": null, "below_conduction_band_eV": null}]}, "ground_state": {"method": "r²SCAN", "program": "our DFT code", "energy_above_hull_meV_per_atom": 0, "magnetic_order": "none"}, "notes_on_the_results": {"notes": ["VASP then ran HSE06 on three of the defect's structures and on the perfect cell, with the atoms held. Those are the states that were stable in r²SCAN or might become so, and the hybrid hasn't tested any other charge. The valence-band top is the perfect cell's highest level, moved by r²SCAN's step from its k-point to the true top, and the gap of 6.0 eV is HSE06's by our DFT code.", "As the Fermi level rises through the gap, the defect's charge seems to go from +1 to −1. (+1/−1) isn't settled: at a charge of 0, the study in r²SCAN, with self-interaction taken out, traps its hole, and the hybrid binds it less than that study does, and by under 0.6 eV if at all, on a structure from that study. Whatever that state's energy, the charges +1 and −1 cross 0.69 eV above the valence-band top and 5.30 eV below the conduction-band bottom, so the acceptor level is at least that deep. The charge of +1 may not be stable at all, since the state at a charge of 0 may lie lower.", "Counting from the valence-band top, the study from r²SCAN's energies, in the same gap, has (+1/0) unsettled at 0.32 eV; (0/−1) at 0.89 eV. That study's energy at a charge of 0 isn't plain r²SCAN's, whose self-interaction tends to spread a carrier. The trapped hole's energy is taken from its orbital, as calculated in the same structure without that carrier.", "At a charge of −1, it has 6 O at 1.90 Å, where Ge had 6 O at 1.89 Å. At a charge of +1, it has 6 O at 1.79 to 2.00 Å, where Ge had 6 O at 1.89 Å, and 2 O atoms have moved 0.5 to 0.7 Å off their sites.", "With self-interaction taken out, the study in r²SCAN traps a hole 0.89 eV from the valence-band top, at a charge of 0. Methods can differ by half an eV or more on such a carrier, even on one structure.", "Much of the conduction-band bottom lies on La, whose 4f levels r²SCAN misplaces, so the defect's levels are less sure than usual.", "These further numbers aren't settled. A state at a charge of 0 isn't counted, since a carrier is bound less than in r²SCAN with its self-interaction taken out. If it is counted, then by HSE06's own states, at +1, 0 and −1, the metastable (0/−1) lies 0.56 eV above the valence-band top.", "HSE06 often makes so wide a gap too narrow, by a few tenths of an eV or, in the widest, by over 2 eV, so levels may lie further from one edge or both than is given, and one just inside the true gap may be missed.", "The remaining notes are on the crystal's structure and ground state.", "The crystal's relaxation began in space group R3 with 10 atoms in the primitive cell, and ended within 0.03 Å of the higher symmetry of space group R-3."]}, "run_times": {"this_property": ["Our DFT code, r²SCAN single point, 2 runs (10 atoms): 4 s (80 k-points) and 6 s (7×7×7 k-mesh) on 4 vCPUs (AMD EPYC).", "Our DFT code, HSE06 single point with band energies (10 atoms, 50 k-points, bands at 3 k-points): 28 s on 16 vCPUs (AMD EPYC).", "Our DFT code, r²SCAN single point with band energies (10 atoms, 162 k-points, bands at 4 k-points): 7 s on 4 vCPUs (AMD EPYC).", "Our DFT code, r²SCAN DFPT Γ-point phonons, permittivity and Born charges with their ground state (10 atoms, 80 k-points, further k-points of its own for the field's response): 17 s on 16 vCPUs (AMD EPYC).", "pydefect, finite-size charge corrections, 18 runs: 2 to 3 s each on 4 vCPUs (AMD EPYC), summing to 45 s.", "Its runs, timed or not, include those on the perfect crystal, and the semilocal search for the defect's structures."]}}